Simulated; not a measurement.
{"formula": "Sr2ScAlS5", "space_group": "Cmc2_1", "property": "elastic stiffness", "method": {"name": "r²SCAN, from the stresses under strains of about 1% with the atoms relaxed, at 0 K", "program": "dft", "known_error": "In our tests of r²SCAN on semiconductors and insulators without moments, the bulk modulus was typically 6% from the measured one (167 crystals), and the shear modulus 4%, mostly too high (57)."}, "notes": ["The constants are the independent ones, in Voigt's notation, with x along a and y in the plane of a and b.", "The first three moduli are a polycrystal's, as Hill's means of Reuss's and Voigt's bounds, and they give the sound speeds and the Debye temperature. The hydrostatic bulk modulus is a single crystal's, in the limit of zero pressure. The minimum conductivity is Cahill's estimate of what vibrations alone would carry in the same solid fully disordered, at high temperature, and isn't the crystal's.", "An elastically stable crystal can still have unstable vibrations.", "The remaining notes are on the crystal's structure and ground state.", "The gap in r²SCAN is typically 20 to 30% too narrow, by our tests."], "structure": {"cell": {"a": 3.864, "b": 17.317, "c": 12.316}, "sites": [["Sr", "4a", 0, 0.1164, 0], ["Sr", "4a", 0, 0.1298, 0.3616], ["Sc", "4a", 0, 0.2101, 0.6544], ["Al", "4a", 0, 0.4393, 0.2479], ["S", "4a", 0, 0.0495, 0.647], ["S", "4a", 0, 0.2919, 0.0176], ["S", "4a", 0, 0.3132, 0.3019], ["S", "4a", 0, 0.3516, 0.6769], ["S", "4a", 0, 0.5007, 0.4039]], "relaxed_in": "r²SCAN", "starting_structure": "a calculated one from the Alexandria database"}, "values": {"bulk_modulus_GPa": 51.7, "shear_modulus_GPa": 29.7, "young_modulus_GPa": 74.7, "poisson_ratio": 0.26, "elastically_stable": true, "elastic_constants_GPa": {"C11": 124, "C12": 29.5, "C13": 30.9, "C22": 72.8, "C23": 41.3, "C33": 71.6, "C44": 26.4, "C55": 40.3, "C66": 36.0}, "density_g_per_cm3": 3.28, "hydrostatic_bulk_modulus_GPa": 50.9, "bulk_modulus_bounds_GPa": [50.9, 52.4], "shear_modulus_bounds_GPa": [27.7, 31.7], "universal_anisotropy_index": 0.75, "bulk_over_shear_modulus": 1.74, "young_moduli_along_x_y_z_GPa": [108, 47.7, 46.4], "linear_compressibilities_along_x_y_z_per_TPa": [4.33, 7.61, 7.71], "longitudinal_sound_speed_km_per_s": 5.27, "transverse_sound_speed_km_per_s": 3.01, "mean_sound_speed_km_per_s": 3.34, "debye_temperature_K": 350, "minimum_lattice_thermal_conductivity_W_per_m_K": 0.78}, "ground_state": {"method": "r²SCAN", "program": "dft", "energy_above_hull_meV_per_atom": 12, "magnetic_order": "none"}, "run_times": {"this_property": ["r²SCAN relaxation in a fixed cell for the elastic constants, 7 runs (18 atoms, 81 k-points): from 23 s (3 steps) to 60 s (6 steps) on 16 vCPUs, summing to 5.4 min."]}}